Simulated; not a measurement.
{"formula": "LaMg6Cu6", "space_group": "Immm", "property": "electric field gradients and quadrupole couplings", "method": {"name": "r²SCAN", "program": "dft", "known_error": "In our tests on 74 crystals, 83 quadrupole couplings of various elements lay typically 10% from the measured ones, and within 25% four times in five, though small ones can be far off."}, "notes": ["The gradients are for atoms at rest. Vzz is the tensor's principal value of largest size. A coupling is the size of eQVzz/h, for the isotope's tabulated quadrupole moment Q (Stone, IAEA, INDC(NDS)-0833, 2021). A site's number counts its element's sites in the structure's order."], "caution": "Some of these results are doubtful; see the notes after them.", "structure": {"cell": {"a": 5.162, "b": 9.226, "c": 9.323}, "sites": [["La", "2a", 0, 0, 0], ["Mg", "4g", 0, 0.3407, 0], ["Mg", "4i", 0, 0, 0.3493], ["Mg", "4j", 0.5, 0, 0.196], ["Cu", "4h", 0, 0.2716, 0.5], ["Cu", "8k", 0.25, 0.25, 0.25]], "relaxed_in": "r²SCAN", "starting_structure": "a calculated one from the Alexandria database"}, "values": {"sites": {"La": {"Vzz_1e21_V_per_m2": 5.19, "asymmetry": 0.07, "isotope": "139La", "quadrupole_coupling_size_MHz": 25.9, "highest_NQR_line_MHz": 5.54}, "Mg1": {"Vzz_1e21_V_per_m2": 1.4, "asymmetry": 0.11, "isotope": "25Mg", "quadrupole_coupling_size_MHz": 6.75, "highest_NQR_line_MHz": 2.02}, "Mg2": {"Vzz_1e21_V_per_m2": -0.79, "asymmetry": 0.23, "isotope": "25Mg", "quadrupole_coupling_size_MHz": 3.79, "highest_NQR_line_MHz": 1.13}, "Mg3": {"Vzz_1e21_V_per_m2": -1.49, "asymmetry": 0.02, "isotope": "25Mg", "quadrupole_coupling_size_MHz": 7.15, "highest_NQR_line_MHz": 2.14}, "Cu1": {"Vzz_1e21_V_per_m2": -3.14, "asymmetry": 0.33, "Vzz_axis": "along c", "isotope": "63Cu", "quadrupole_coupling_size_MHz": 16.7, "highest_NQR_line_MHz": 8.49}, "Cu2": {"Vzz_1e21_V_per_m2": 3.58, "asymmetry": 0.38, "Vzz_axis": "at 77° to its shortest bond (to Cu)", "isotope": "63Cu", "quadrupole_coupling_size_MHz": 19.1, "highest_NQR_line_MHz": 9.76}}}, "ground_state": {"method": "r²SCAN", "program": "dft", "energy_above_hull_meV_per_atom": 56, "magnetic_order": "none"}, "notes_on_the_results": {"notes": ["By Löwdin's projections, Cu1's d orbitals hold 9.81 electrons, and dxy + dx²−y² − (dxz + dyz)/2 − dz² is 0.00, with z along the axis of Vzz; Cu2's d orbitals hold 9.82 electrons, and dxy + dx²−y² − (dxz + dyz)/2 − dz² is −0.01, with z along the axis of Vzz. These counts move charge from anions to cations, so they compare only between sites with like neighbours, and to about 0.03 electron. A positive imbalance makes Vzz more positive, but uneven p orbitals, which aren't counted, often outweigh it.", "At La, Mg1, Mg2 and Mg3, a coarser mesh of k-points may change the gradient by up to a quarter, or by 0.04 × 10²¹ V/m² where it is small."]}, "run_times": {"this_property": ["r²SCAN single point with electric field gradients, 2 runs (13 atoms): 18 s (384 k-points) and 22 s (1,029 k-points) on 16 vCPUs.", "r²SCAN single point (13 atoms, 384 k-points): 14 s on 16 vCPUs (AMD EPYC).", "Together these used 14 vCPU-minutes."]}}